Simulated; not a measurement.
{"formula": "C10H12CdN4O4", "space_group": "P-1", "property": "point defect", "of": {"defect": "H vacancy", "site": ["H", "2i", 0.3183, 0.5534, 0.2013]}, "method": {"name": "r²SCAN+rVV10 supercell at one k-point, searched from several starting structures in PBEsol, corrected for its size, and set against HSE06's band edges", "program": "VASP 6.6.1, with our DFT code for the band edges and the permittivity, and pydefect 0.10.1 for the correction"}, "notes": ["The remaining notes are on the crystal's structure and ground state.", "The gap in r²SCAN+rVV10 is typically 20 to 30% too narrow, by our tests."], "caution": "Some of these results are doubtful; see the notes after them.", "structure": {"cell": {"a": 5.011, "b": 6.731, "c": 10.36, "alpha": 74.21, "beta": 84.81, "gamma": 68.72}, "sites": [["Cd", "1a", 0, 0, 0], ["C", "2i", 0.0427, 0.0159, 0.4304], ["C", "2i", 0.0324, 0.0615, 0.669], ["C", "2i", 0.2157, 0.133, 0.3636], ["C", "2i", 0.3647, 0.319, 0.9058], ["C", "2i", 0.456, 0.4723, 0.7907], ["O", "2i", 0.133, 0.2934, 0.8931], ["O", "2i", 0.4786, 0.7725, 0.9891], ["N", "2i", 0.0842, 0.0047, 0.2141], ["N", "2i", 0.2334, 0.1225, 0.2355], ["H", "2i", 0.1632, 0.1607, 0.6626], ["H", "2i", 0.3289, 0.6403, 0.7959], ["H", "2i", 0.3246, 0.2211, 0.3983], ["H", "2i", 0.3483, 0.1813, 0.1542], ["H", "2i", 0.3183, 0.5534, 0.2013], ["H", "2i", 0.5922, 0.5469, 0.3049]], "relaxed_in": "r²SCAN+rVV10", "starting_structure": "a measured one from the Crystallography Open Database"}, "values": {"host_band_gap_eV": 4.93, "stable_charges": [1, 0, -1], "transition_levels": [{"charges": "+1/0", "above_valence_band_eV": 2.36, "below_conduction_band_eV": 2.57}, {"charges": "0/-1", "above_valence_band_eV": 2.81, "below_conduction_band_eV": 2.12}], "formation_energy_with_fermi_level_at_valence_band_top_eV": {"+1": -0.8, "0": 1.56, "-1": 4.37}, "formation_energy_with_fermi_level_in_mid_gap_eV": 1.56, "growth_for_these_energies": {"chemical_potentials_from_elements_at_0_K_eV": {"H": -0.38}, "in_equilibrium_with": ["the phases into which the crystal would decompose, in its place", "elemental C", "solid CdO from the Materials Project", "solid NH₃ from the Materials Project", "solid NH₄CH₂O₂N from the Materials Project", "solid Cd(OH)₂ from the Materials Project"]}, "unpaired_electrons": {"+1": 0, "0": 1, "-1": 0}}, "ground_state": {"method": "r²SCAN+rVV10", "program": "our DFT code", "energy_above_hull_meV_per_atom": 179, "magnetic_order": "none"}, "notes_on_the_results": {"notes": ["Charges from +3 to −1 were calculated, in a supercell of 93 atoms whose images lie 9.7 Å apart. There, at one mean-value k-point, away from Γ, VASP relaxed 13 defect structures with PBEsol, and then, with r²SCAN+rVV10, the best at each charge that the defect held. A relaxation stops, often at its first step in the second functional, once it is predicted to gain under 4 meV more in the first or 8 meV in the second, and that gain is counted. One that runs out of steps may have up to 50 meV left. The size correction (after Kumagai and Oba) uses a static permittivity of 3.1 to 4.7 by axis. Of two sites it is on the one that is lowest at a charge of +1, by 1.90 eV in PBEsol. Its other charges were started only there, and on another site its levels may differ. Of the six sites that H has, only three were calculated.", "Aligned by the mean electrostatic potential, HSE06's valence-band top lies 0.38 eV below r²SCAN+rVV10's, and its conduction-band bottom 0.42 eV above r²SCAN+rVV10's, whose gap is 4.13 eV with the supercell's settings. Unless it is said below, a deep level stays put while those edges move, so its depth changes by that edge's shift.", "At a charge of +1, one H atom nearby moves 2.5 Å, to lie between two empty sites, and then has 1 C at 1.08 Å, while 2 other H atoms move 1.5 to 1.6 Å, and 4 atoms have between them formed 1 H–O bond of 1.05 Å and 1 C–N bond of 1.46 Å. At a charge of 0, with one unpaired electron and 67% of the atoms' spin on one C, one H atom nearby moves 1.7 Å, into the empty site (so that the vacancy is then on that atom's site), and then has 1 C at 1.08 Å, while one other H atom moves 0.8 Å. At a charge of −1, one H atom nearby moves 1.6 Å, into the empty site (so that the vacancy is then on that atom's site), and then has 1 C at 1.08 Å, and one H and one O have formed a bond of 1.04 Å.", "By these energies the crystal can't form from H₂, N₂ and O₂ at 1000 K and 1 bar (−0.71 eV for H, −1.03 eV for N and −1.10 eV for O), so, of the growths that its competing phases allow, the one that needs the least of those gases is taken, whether or not it is the best. These energies put the crystal 179 meV per atom above its competing phases of other formulas, so it is taken as level with them, which narrows the chemical potentials' range or fixes them.", "At a charge of +1 the defect can capture an electron from the conduction-band bottom, which frees 2.57 eV. Its luminescence isn't settled, since with the atoms held the charge of 0 didn't stay on the defect, so these numbers are only for information. The atoms then rearrange, by 11.9 amu^½ Å in mass-weighted distance, and give 2.14 eV to phonons, so the emission peaks at 0.43 eV. Of that relaxation, 0.18 eV is the correction for the cell's size, mostly for the ions' polarisation beyond it. The motion and its forces are only those within the cell. An atom moves by 1.5 Å or more, so that distance is too long if a like site lies nearer. By the forces that set off that motion, the phonons' mean energy is 21 meV, and so the Huang–Rhys factor is 101. That makes the band 0.50 eV wide at half its height in the cold, and 0.80 eV at 300 K. The two states' parabolas cross 0.02 eV up, which is the classical barrier to capture without light. Any error in HSE06's gap passes into these energies.", "At a charge of −1 at least one starting structure didn't settle, or rearranged the whole cell, and is left out. It didn't settle on every site, so a lower one may have been missed.", "With the Fermi level less than 0.80 eV above the valence-band top, or less than 0.57 eV below the conduction-band bottom, its energy is below zero, so it would form until it had pushed the Fermi level back. No growth is in equilibrium with so unstable a crystal. Its own atoms' chemical potentials are on average 0.18 eV higher than those that are used, and one element's may be many times that, which would shift the formation energies, but not the levels.", "At a charge of 0 and −1 the vacancy has moved from the site that is named to a neighbouring one, which may be of another kind. Only the nearest neighbours are listed, so longer bonds may be left out. HSE06 often makes so wide a gap too narrow, by a few tenths of an eV or, in the widest, by over 2 eV, so levels may lie further from one edge or both than is given, and one just inside the true gap may be missed. The edges' error also passes into the formation energies of charged states, and of those with a shallow or localised carrier.", "The remaining notes are on the crystal's structure and ground state.", "Its volume ends 7% smaller and its cell's b ends 7% shorter than in the measured structure from which it began. The calculation leaves out thermal and zero-point expansion."], "on_the_method": {"known_error": "This sort of defect wasn't checked systematically, but donors' levels deeper than 0.1 eV were 0.4 eV from measured ones on average, and anion vacancies' 0.6 eV; formation energies were 0.5 eV off for Schottky and Frenkel pairs, nearly all in halides, and a like calculation of neutral oxygen vacancies was 0.8 eV off."}}, "run_times": {"this_property": ["Our DFT code, r²SCAN single point (31 atoms, 30 k-points): 12 s on 4 vCPUs (AMD EPYC).", "Our DFT code, r²SCAN single point (31 atoms, 144 k-points): 13 s on 16 vCPUs (AMD EPYC).", "Our DFT code, r²SCAN single point with band energies, 2 runs (31 atoms, 30 k-points): 7 s (bands at 29 k-points) and 16 s (bands at 129 k-points) on 16 vCPUs (AMD EPYC).", "Our DFT code, HSE06 single point with band energies (31 atoms, 24 k-points, bands at 1 k-point): 2.2 min on 16 vCPUs (Intel Xeon).", "Our DFT code, r²SCAN single point with band energies (31 atoms, 72 k-points, bands at 4 k-points): 10 s on 16 vCPUs (Intel Xeon).", "Our DFT code, r²SCAN DFPT Γ-point phonons, permittivity and Born charges with their ground state (31 atoms, 30 k-points, further k-points of its own for the field's response): 81 s on 16 vCPUs (Intel Xeon).", "pydefect, finite-size charge corrections, 14 runs: 2 to 3 s each on 4 vCPUs, summing to 29 s.", "Its runs, timed or not, include those on the perfect crystal, and any on an element, but not those behind its hull of competing phases."]}}